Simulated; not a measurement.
{"formula": "Co3(P2O7)2", "space_group": "P2_1/c", "property": "electric field gradients and quadrupole couplings", "method": {"name": "r²SCAN+U (U = 2.3 eV on Co)", "program": "dft", "known_error": "In our tests on 74 crystals, none a known magnet or with a U, 83 quadrupole couplings lay typically 10% from the measured ones, but small ones can be far off, and in four salts with nearly degenerate d orbitals Fe's Mössbauer splittings were mostly 1.6 to 3 times too large."}, "notes": ["The gradients are for atoms at rest. Vzz is the tensor's principal value of largest size. A coupling is the size of eQVzz/h, for the isotope's tabulated quadrupole moment Q (Stone, IAEA, INDC(NDS)-0833, 2021). A site's number counts its element's sites in the structure's order.", "The gradients are those of the magnetic state, whose order, uneven filling of the orbitals or slight distortion can give a site a gradient or an asymmetry that the structure's symmetry forbids. Where it makes a site's atoms differ, the largest is given. An NQR line leaves out the hyperfine field of that order, which would split it.", "The remaining notes are on the crystal's structure and ground state.", "In our tests on oxides, the gap in r²SCAN with a U missed measured ones by 0.5 eV on average, and was about as often too wide as too narrow.", "r²SCAN+U can choose the wrong magnetic order, or give one to a crystal that really has none."], "caution": "Some of these results are doubtful; see the notes after them.", "values": {"sites": {"Co1": {"Vzz_1e21_V_per_m2": 15.3, "asymmetry": 0.13, "Vzz_axis": "towards a neighbouring O", "isotope": "59Co", "quadrupole_coupling_size_MHz": 156, "highest_NQR_line_MHz": 33.3}, "Co2": {"Vzz_1e21_V_per_m2": 10.7, "asymmetry": 0.78, "Vzz_axis": "at 58° to its shortest bond (to O)", "isotope": "59Co", "quadrupole_coupling_size_MHz": 108, "highest_NQR_line_MHz": 21.7}, "P1": {"Vzz_1e21_V_per_m2": 3.97, "asymmetry": 0.3}, "P2": {"Vzz_1e21_V_per_m2": 6.52, "asymmetry": 0.41}, "O1": {"Vzz_1e21_V_per_m2": 9.38, "asymmetry": 0.81, "isotope": "17O", "quadrupole_coupling_size_MHz": 5.8, "highest_NQR_line_MHz": 1.58}, "O2": {"Vzz_1e21_V_per_m2": 8.23, "asymmetry": 0.86, "isotope": "17O", "quadrupole_coupling_size_MHz": 5.09, "highest_NQR_line_MHz": 1.38}, "O3": {"Vzz_1e21_V_per_m2": 9.74, "asymmetry": 0.2, "isotope": "17O", "quadrupole_coupling_size_MHz": 6.03, "highest_NQR_line_MHz": 1.8}, "O4": {"Vzz_1e21_V_per_m2": 9.05, "asymmetry": 0.71, "isotope": "17O", "quadrupole_coupling_size_MHz": 5.6, "highest_NQR_line_MHz": 1.56}, "O5": {"Vzz_1e21_V_per_m2": 13.2, "asymmetry": 0.52, "isotope": "17O", "quadrupole_coupling_size_MHz": 8.17, "highest_NQR_line_MHz": 2.34}, "O6": {"Vzz_1e21_V_per_m2": 8.29, "asymmetry": 0.38, "isotope": "17O", "quadrupole_coupling_size_MHz": 5.13, "highest_NQR_line_MHz": 1.5}, "O7": {"Vzz_1e21_V_per_m2": 9.2, "asymmetry": 0.18, "isotope": "17O", "quadrupole_coupling_size_MHz": 5.7, "highest_NQR_line_MHz": 1.7}}}, "structure": {"cell": {"a": 7.196, "b": 7.783, "c": 9.269, "beta": 109.77}, "sites": [["Co", "2a", 0, 0, 0], ["Co", "4e", 0.1956, 0.1251, 0.5312], ["P", "4e", 0.1137, 0.7121, 0.8019], ["P", "4e", 0.4007, 0.0406, 0.2895], ["O", "4e", 0.0011, 0.2137, 0.8711], ["O", "4e", 0.0345, 0.5796, 0.8884], ["O", "4e", 0.1312, 0.615, 0.3795], ["O", "4e", 0.2664, 0.1069, 0.1318], ["O", "4e", 0.3257, 0.6507, 0.8095], ["O", "4e", 0.3721, 0.152, 0.4137], ["O", "4e", 0.3851, 0.5127, 0.1923]], "relaxed_in": "r²SCAN+U (U = 2.3 eV on Co)", "starting_structure": "a calculated one from the Materials Project"}, "ground_state": {"method": "r²SCAN+U", "program": "dft", "energy_above_hull_meV_per_atom": 42, "magnetic_order": "antiferromagnetic", "kind_of_order_is_decided_in_this_method": false}, "notes_on_the_results": {"notes": ["By Löwdin's projections, Co1's d orbitals hold 6.82 electrons, and dxy + dx²−y² − (dxz + dyz)/2 − dz² is +0.71, with z along the axis of Vzz; Co2's d orbitals hold 7.01 electrons, and dxy + dx²−y² − (dxz + dyz)/2 − dz² is +0.44, with z along the axis of Vzz. These counts move charge from anions to cations, so they compare only between sites with like neighbours, and to about 0.03 electron. A positive imbalance makes Vzz more positive, but uneven p orbitals, which aren't counted, often outweigh it.", "Where the asymmetry is near 1, Vzz's sign and axis say little.", "The remaining notes are on the crystal's structure and ground state.", "The electrons with a U may settle in several states, and this is the lowest that a search found in this cell."]}, "run_times": {"this_property": ["r²SCAN+U single point with electric field gradients (42 atoms, 96 k-points, spin-polarised): 3.0 min on 16 vCPUs (AMD EPYC).", "r²SCAN+U single point (42 atoms, 96 k-points, spin-polarised): 4.2 min on 16 vCPUs (AMD EPYC).", "Together these used 1.9 vCPU-hours."]}}